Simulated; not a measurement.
{"formula": "PdTe2", "space_group": "Cmce", "property": "electric field gradients and quadrupole couplings", "method": {"name": "r²SCAN+rVV10", "program": "our DFT code", "known_error": "In our tests on 74 crystals, 83 quadrupole couplings of various elements lay typically 10% from the measured ones, and within 25% four times in five, though small ones can be far off."}, "notes": ["The gradients are for atoms at rest. Vzz is the tensor's principal value of largest size. A coupling is the size of eQVzz/h, for the isotope's tabulated quadrupole moment Q (Stone, IAEA, INDC(NDS)-0833, 2021).", "Spin–orbit coupling is left out, which can move the gradients at and beside Te. In our tests it moved some heavy elements' by next to nothing, and Bi's in Bi₂Se₃ by over half.", "The gradient at Pd is what is left of large parts that cancel. In our repeats of gradients over 0.3 × 10²¹ V/m² that passed our other checks, our DFT code's and VASP's sizes differed by over a quarter at 3 of 36 sites of Pd and 12 of 55 of Pt."], "caution": "Some of these results are doubtful; see the notes after them.", "values": {"sites": {"Pd": {"Vzz_1e21_V_per_m2": 2.2, "asymmetry": 0.72, "Vzz_axis": "along c", "isotope": "105Pd", "quadrupole_coupling_size_MHz": 35.1, "highest_NQR_line_MHz": 9.73}, "Te": {"Vzz_1e21_V_per_m2": -11.4, "asymmetry": 0.96}}}, "structure": {"cell": {"a": 4.021, "b": 6.96, "c": 11.028}, "sites": [["Pd", "4a", 0, 0, 0], ["Te", "8f", 0, 0.1714, 0.3744]], "relaxed_in": "r²SCAN+rVV10", "starting_structure": "a calculated one from the Alexandria database"}, "ground_state": {"method": "r²SCAN+rVV10", "program": "our DFT code", "energy_above_hull_meV_per_atom": 37, "magnetic_order": "none"}, "notes_on_the_results": {"notes": ["At Pd, a coarser mesh of k-points changes the gradient by 6%.", "By Löwdin's projections, Pd's d orbitals hold 9.17 electrons, and dxy + dx²−y² − (dxz + dyz)/2 − dz² is −0.03, with z along the axis of Vzz. These counts move charge from anions to cations, so they compare only between sites with like neighbours, and to about 0.03 electron. A positive imbalance makes Vzz more positive, but uneven p orbitals, which aren't counted, often outweigh it.", "At Te, a coarser mesh of k-points may change the gradient by up to a quarter, or by 0.04 × 10²¹ V/m² where it is small.", "Where the asymmetry is near 1, Vzz's sign and axis say little.", "The remaining notes are on the crystal's structure and ground state.", "The crystal lies 37 meV per atom above another structure of this formula, a measured one (COD 2004955) in space group P-3m1."]}, "run_times": {"this_property": ["Our DFT code, r²SCAN+rVV10 single point with electric field gradients, 2 runs (6 atoms): 10 s (1,280 k-points) and 18 s (2,400 k-points) on 16 vCPUs (AMD EPYC).", "Our DFT code, r²SCAN+rVV10 single point (6 atoms, 576 k-points): 24 s on 4 vCPUs (AMD EPYC).", "Together these used 9.1 vCPU-minutes."]}}